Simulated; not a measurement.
{"formula": "(H3O)2SnCl6·8H2O", "space_group": "P2_1/c", "property": "Mössbauer parameters", "of": {"nucleus": "119Sn"}, "method": {"name": "r²SCAN+rVV10", "program": "dft", "known_error": "In our tests its isomer shifts missed 27 measured ones by 0.12 mm/s on average, and its splittings were typically a quarter off, and too large for tin(II)."}, "notes": ["The parameters are for atoms at rest. Velocities are for the γ ray of 23.87 keV. The splitting has the sign of eQVzz, for the excited level's tabulated quadrupole moment Q of −132 mb (Stone, IAEA, INDC(NDS)-0833, 2021).", "The isomer shift is against CaSnO₃ or SnO₂, from the density at the nucleus by a straight line that is fitted to the measured shifts of 27 sites. How well it ranks similar crystals hasn't been tested.", "Spin–orbit coupling is left out, which can move the gradients at and beside Sn. In our tests it moved some heavy elements' by next to nothing, and Bi's in Bi₂Se₃ by over half.", "The remaining notes are on the crystal's structure and ground state.", "In a crystal of molecules, the gap in r²SCAN+rVV10 was typically 35 to 45% narrower than by G₀W₀ in our tests."], "structure": {"cell": {"a": 8.912, "b": 7.047, "c": 16.001, "beta": 121.44}, "sites": [["Sn", "2a", 0, 0, 0], ["O", "4e", 0.1511, 0.0612, 0.3623], ["O", "4e", 0.1473, 0.1371, 0.7528], ["O", "4e", 0.4423, 0.5897, 0.902], ["O", "4e", 0.4408, 0.5738, 0.3432], ["O", "4e", 0.4837, 0.6445, 0.188], ["H", "4e", 0.044, 0.5147, 0.8196], ["H", "4e", 0.1406, 0.238, 0.7934], ["H", "4e", 0.1456, 0.0951, 0.4196], ["H", "4e", 0.1692, 0.2023, 0.7067], ["H", "4e", 0.324, 0.5428, 0.8892], ["H", "4e", 0.3333, 0.4946, 0.3163], ["H", "4e", 0.3705, 0.7047, 0.1466], ["H", "4e", 0.4338, 0.7257, 0.8779], ["H", "4e", 0.4836, 0.6067, 0.2471], ["H", "4e", 0.4783, 0.4996, 0.8636], ["H", "4e", 0.4643, 0.0039, 0.1022], ["Cl", "4e", 0.1535, 0.6196, 0.6668], ["Cl", "4e", 0.1644, 0.2008, 0.5593], ["Cl", "4e", 0.2314, 0.6299, 0.4761]], "relaxed_in": "r²SCAN+rVV10", "starting_structure": "a measured one from the Crystallography Open Database"}, "values": {"sites": {"Sn": {"isomer_shift_mm_per_s": 0.65, "quadrupole_splitting_mm_per_s": 0.22, "Vzz_1e21_V_per_m2": -2.57, "asymmetry": 0.25, "Vzz_axis": "towards a neighbouring Cl"}}}, "ground_state": {"method": "r²SCAN+rVV10", "program": "dft", "energy_above_hull_meV_per_atom": 0, "magnetic_order": "none"}, "notes_on_the_results": {"notes": ["By Löwdin's projections, Sn's valence shell holds 1.05 s and 1.77 p electrons, of which the p orbital along the axis of Vzz holds 0.59 electrons, and the two across it 0.59 each on average. These counts move charge from anions to cations, so they compare only between sites with like neighbours, and to about 0.03 electron. In our tests an imbalance of under 0.2 electron followed the gradient poorly. In a few test crystals an s electron was worth about +3.6 mm/s of shift, and a p electron −0.4.", "The remaining notes are on the crystal's structure and ground state.", "Its volume ends 5% smaller than in the measured structure from which it began. The calculation leaves out thermal and zero-point expansion."]}, "run_times": {"this_property": ["r²SCAN+rVV10 single point with electric field gradients (78 atoms, 48 k-points): 43 s on 16 vCPUs (Intel Xeon).", "r²SCAN+rVV10 single point (78 atoms, 48 k-points): 63 s on 16 vCPUs (Intel Xeon).", "Together these used 28 vCPU-minutes."]}}